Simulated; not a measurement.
{"formula": "BaAgSi2", "space_group": "Cmcm", "property": "orbital make-up of the electronic states", "method": {"name": "r²SCAN, with Löwdin's projections of the states", "program": "our DFT code", "known_error": "In our tests on 61 crystals, our DFT code and VASP agreed within 0.05 eV on a centre and 1 point on a share nine times in ten, but another choice of orbitals often changes a share by 10 to 60% of itself, and typically moves a centre by 0.1 eV, or by 0.3 for an early metal's d and 0.7 for a metal's p."}, "notes": ["Our DFT code projects the states on free atoms' orbitals, made orthogonal by Löwdin's method, and our own script averages over energy, so counts and shares are approximate.", "A shell's centre is the mean energy of the middle 80% of its filled states, over all its element's atoms, and its marks are the means around their 10% and 90% points. Its count includes its share of the bonds, so a formally empty shell has one too.", "Energies are from the Fermi level, and states are counted down to −12 eV, or −17 for Ba 5p and Si 3p. A shell may have gaps between its marks, so its centre is a mean and needn't be a level. Weight in a distant band can pull a mark far out, and the centre too.", "Densities of states are of both spins, and are converged to about 5%, except beside narrow peaks and in dips. Those at the Fermi level are averaged over about 0.1 eV, so beside a steep edge they take in its tail.", "The rest of the states lies in shells that aren't named, such as most elements' outer s, or in no orbital, as between the atoms. Most metals' empty p shells aren't projected on, so their neighbours' counts and shares take in part of that weight.", "The empty d shell of Ba is projected on for the shares, and not for the counts.", "The d shell of Ba is wide enough to take in part of the neighbours' states, so its weight at the Fermi level can be too high.", "These states are calculated without spin–orbit coupling, which would split Ba 5p."], "values": {"filled_shells": {"Ba 5p": {"electrons_per_atom": 6.0, "centre_eV": -13.23, "lower_mark_eV": -13.5, "upper_mark_eV": -12.0}, "Ag 4d": {"electrons_per_atom": 9.8, "centre_eV": -4.99, "lower_mark_eV": -5.7, "upper_mark_eV": -4.0}, "Si 3p": {"electrons_per_atom": 3.3, "centre_eV": -2.74, "lower_mark_eV": -7.3, "upper_mark_eV": -0.5}}, "states_at_the_fermi_level_per_eV_per_atom": 0.34, "mean_states_per_eV_per_atom_in_ranges_from_the_fermi_level": {"−1.5 to 0 eV": 0.5, "−0.3 to 0 eV": 0.4, "0 to 0.3 eV": 0.29, "0 to 1.5 eV": 0.29}, "shares_at_the_fermi_level_percent": {"Si 3p": 53, "Ba 5d": 27, "Ag 4d": 5, "the rest": 14}, "states_at_the_fermi_level_per_eV_per_atom_of_its_element": {"Ba 5d": 0.38, "Ag 4d": 0.07, "Si 3p": 0.37}}, "structure": {"cell": {"a": 4.79, "b": 17.507, "c": 4.451}, "sites": [["Ba", "4c", 0, 0.1047, 0.25], ["Ag", "4c", 0, 0.7463, 0.25], ["Si", "4c", 0, 0.3301, 0.25], ["Si", "4c", 0, 0.4657, 0.25]], "relaxed_in": "r²SCAN", "starting_structure": "a calculated one from the Alexandria database"}, "ground_state": {"method": "r²SCAN", "program": "our DFT code", "energy_above_hull_meV_per_atom": 69, "magnetic_order": "none"}, "notes_on_the_results": {"notes": ["Within 1.5 eV of the Fermi level the density of states, per eV and atom and averaged over about 0.1 eV, is highest (0.63) at −1.25 eV. It stays above half of that from −2.48 to +0.08 eV, which reaches beyond those 1.5 eV. Within 1.5 eV of the Fermi level it is lowest (0.24) at +0.40 eV."]}, "run_times": {"this_property": ["Our DFT code, r²SCAN single point with density of states, 2 runs (8 atoms, 8×8×8 k-mesh, 2,940-point k-mesh for the density of states): 35 to 38 s each on 16 vCPUs (Intel Xeon).", "Of these, the runs added for the analysis of the shells (methods run: r²SCAN) used 9.3 vCPU-minutes.", "Of these, the runs added for the analysis of the Fermi level (methods run: r²SCAN) used 10 vCPU-minutes.", "A calculation may also rest on runs that weren't added for it."]}}